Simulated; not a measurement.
{"formula": "NaCrP2S6", "space_group": "P2_1/c", "property": "refractive index and optical absorption", "method": {"name": "r²SCAN by independent particles, moved to HSE06's gap, without excitons, local fields, phonons or spin–orbit coupling", "program": "dft", "known_error": "We have no test on magnets, and in our tests on 54 other crystals with direct gaps over 1.2 eV, it missed the refractive index measured below the gap by 3% on average."}, "notes": ["In a magnet one shift for all transitions is crude, and those within an ion's own shell, which colour many such crystals, are missing.", "HSE06 can open a false gap in a magnetic chalcogenide, pnictide or intermetallic compound of V, Cr, Fe, Co or Ni that is really a metal, or make a real gap far too wide: in one of our tests three times the measured one.", "The onsets share the error of HSE06's gap. In our tests on 44 magnetic insulators of 3d metals, HSE06 missed the measured gap, mostly an edge of absorption, by 0.7 eV on average, and was usually too wide.", "Coordinates of k are in the reciprocal axes of the conventional cell.", "The remaining notes are on the crystal's structure and ground state.", "r²SCAN can choose the wrong magnetic order, or give one to a crystal that really has none."], "caution": "The crystal's structure or ground state is in some doubt; see the notes after the results.", "values": {"refractive_index_at_long_wavelengths": 2.35, "electronic_permittivity": 5.54, "refractive_index_at_589_nm": 2.53, "refractive_index_at_589_nm_by_polarisation": {"at 7° from a": 2.24, "nearly perpendicular to the ab plane": 2.61, "along b": 2.71}, "birefringence_at_long_wavelengths": 0.349, "birefringence_at_589_nm": 0.466, "abbe_number": 8.0, "onset_of_direct_absorption_at_1_per_μm_eV": 2.87, "onset_above_band_gap_eV": 0.01, "onset_of_direct_absorption_at_10_per_μm_eV": 3.0, "direct_absorption_at_589_nm_per_μm": 0, "efficiency_of_an_ideal_solar_cell_0.5_μm_thick_by_direct_absorption_percent": 6.1}, "structure": {"cell": {"a": 7.309, "b": 5.91, "c": 22.472, "beta": 108.63}, "sites": [["Na", "4e", 0.241, 0.0683, 0.2786], ["Cr", "4e", 0.0236, 0.7484, 0.5396], ["P", "4e", 0.0837, 0.7426, 0.8852], ["P", "4e", 0.2276, 0.2433, 0.1283], ["S", "4e", 0.1558, 0.0892, 0.397], ["S", "4e", 0.1517, 0.6187, 0.3153], ["S", "4e", 0.1871, 0.5798, 0.4713], ["S", "4e", 0.2306, 0.0803, 0.547], ["S", "4e", 0.2835, 0.5905, 0.6248], ["S", "4e", 0.3726, 0.1039, 0.7067]], "relaxed_in": "r²SCAN", "starting_structure": "a calculated one from the Materials Cloud three-dimensional crystals database, as copied in the data set Massive Atomic Diversity"}, "ground_state": {"method": "r²SCAN", "program": "dft", "energy_above_hull_meV_per_atom": 12, "magnetic_order": "antiferromagnetic"}, "notes_on_the_results": {"notes": ["Every transition is moved up by 0.79 eV, which makes the least direct gap 2.87 eV, as in HSE06. That is also its band gap, to within 0.02 eV.", "The transition across r²SCAN's least direct gap, at a point near k = (0.5, 0.38, −0.48), is weak: its Kane energy 2|p|²/m is 0.13 eV, as a mean over polarisations. Several states lie at each end, and the Kane energy is summed over those at one end. The first transition at that point whose mean Kane energy is 1 eV or more lies 1.69 eV higher.", "The polarisations' onsets lie close together: their spread, from where one reaches 1 per μm to where all do, is 0.03 eV.", "Up to 10 eV, the mean ε₂, smoothed by 0.1 eV, has peaks of 5.0 at 4.6 eV, 6.8 at 5.8 eV, 5.8 at 8.8 eV and 5.9 at 9.6 eV.", "Sunlight (AM1.5G) offers 2.7 mA/cm² above the band gap of 2.86 eV, of which a film 500 nm thick on a mirror, with no reflection at its front, absorbs 2.6. With only the radiative loss of a perfect absorber with that gap, a film's efficiency would be 6.1%.", "The remaining notes are on the crystal's structure and ground state.", "The crystal lies 12 meV per atom above another structure of this formula, one from the Materials Project in space group Fdd2.", "Without a U, the gap in r²SCAN of a compound with moments on an open d shell can be several times too narrow."]}, "run_times": {"this_property": ["HSE06 single point with band energies (40 atoms, 8 k-points, bands at 6 k-points, spin-polarised): 3.5 min on 32 vCPUs (AMD EPYC).", "r²SCAN single point with independent-particle optics, 2 runs (40 atoms, 40 k-points, spin-polarised): 3.9 min (1 k-point for the optics, 87 empty bands) and 47 min (190 empty bands, k·p interpolation between the k-points) on 16 vCPUs (AMD EPYC).", "Together these used 15 vCPU-hours."]}}